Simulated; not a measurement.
{"formula": "RbSnIO6", "space_group": "P6_322", "property": "orbital make-up of the electronic states", "method": {"name": "r²SCAN, with Löwdin's projections of the states", "program": "our DFT code", "known_error": "In our tests on 61 crystals, our DFT code and VASP agreed within 0.05 eV on a centre and 1 point on a share nine times in ten, but another choice of orbitals often changes a share by 10 to 60% of itself, and typically moves a centre by 0.1 eV, or by 0.3 for an early metal's d and 0.7 for a metal's p."}, "notes": ["Our DFT code projects the states on free atoms' orbitals, made orthogonal by Löwdin's method, and our own script averages over energy, so counts and shares are approximate.", "A shell's centre is the mean energy of the middle 80% of its filled states, over all its element's atoms, and its marks are the means around their 10% and 90% points. Its count includes its share of the bonds, so a formally empty shell has one too.", "What a shell has below the lowest energy that is counted, as in the 2s bands of N, O and F, is left out, so its count can be short.", "Energies are from the valence-band top, and states are counted down to −12 eV, or −17 for Rb 4p and Sn 5s. A shell may have gaps between its marks, so its centre is a mean and needn't be a level. Weight in a distant band can pull a mark far out, and the centre too.", "The shares of the highest filled and the lowest empty state are means over any states that are degenerate with them. Those within 0.3 eV can differ, since a flatter band nearby can outweigh that state.", "These states are calculated without spin–orbit coupling, which would split I 5p, Rb 4p and Sn 5p.", "The remaining notes are on the crystal's structure and ground state.", "The gap in r²SCAN is typically 20 to 30% too narrow, by our tests."], "caution": "Some of these results are doubtful; see the notes after them.", "structure": {"cell": {"a": 5.306, "c": 12.652}, "sites": [["Rb", "2a", 0, 0, 0], ["Sn", "2c", "1/3", "2/3", 0.25], ["I", "2d", "1/3", "2/3", 0.75], ["O", "12i", 0.0254, 0.3944, 0.8364]], "relaxed_in": "r²SCAN", "starting_structure": "a calculated one from the Materials Project"}, "values": {"filled_shells": {"Rb 4p": {"electrons_per_atom": 6.0, "centre_eV": -7.61, "lower_mark_eV": -7.7, "upper_mark_eV": -7.3}, "Sn 5s": {"electrons_per_atom": 0.7, "centre_eV": -6.17, "lower_mark_eV": -10.0, "upper_mark_eV": -4.9}, "Sn 5p": {"electrons_per_atom": 0.9, "centre_eV": -3.64, "lower_mark_eV": -6.7, "upper_mark_eV": -1.9}, "I 5p": {"electrons_per_atom": 1.5, "centre_eV": -5.56, "lower_mark_eV": -6.1, "upper_mark_eV": -4.8}, "O 2p": {"electrons_per_atom": 5.0, "centre_eV": -1.95, "lower_mark_eV": -5.6, "upper_mark_eV": -0.2}}, "shares_within_0.3_eV_of_the_valence_band_top_percent": {"O 2p": 98, "the rest": 2}, "shares_within_0.3_eV_of_the_conduction_band_bottom_percent": {"O 2p": 43, "Sn 5s": 10, "the rest": 47}, "shares_of_the_highest_filled_state_percent": {"O 2p": 98, "the rest": 2}, "shares_of_the_lowest_empty_state_percent": {"O 2p": 38, "Sn 5s": 10, "the rest": 52}}, "ground_state": {"method": "r²SCAN", "program": "our DFT code", "energy_above_hull_meV_per_atom": 38, "magnetic_order": "none"}, "notes_on_the_results": {"notes": ["The highest energy at which Rb 4p holds most of the states is −7.49 eV, and the next band begins 1.10 eV above that.", "The rest of the states lies in shells that aren't named, such as most elements' outer s, or in no orbital, as between the atoms. At the conduction-band bottom it is so large that the named shells are a poor description. Most metals' empty p shells aren't projected on, so their neighbours' counts and shares take in part of that weight."]}, "run_times": {"this_property": ["Our DFT code, r²SCAN single point with density of states (18 atoms, 108 k-points, 720-point k-mesh for the density of states): 24 s on 16 vCPUs (AMD EPYC)."]}}